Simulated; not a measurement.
{"formula": "Zr4Ru7Ge6", "space_group": "Im-3m", "property": "Bader charges", "method": {"name": "r²SCAN, with Bader's analysis of the density", "program": "our DFT code", "known_error": "In our tests on over 100 crystals, our DFT code's and VASP's mean charges of an element differed by 0.01 e in the median, and by about 0.3 e at most, in perchlorates, where our DFT code's match a calculation with all the electrons."}, "notes": ["A Bader charge is not an oxidation state: in a salt it's usually smaller, and in an alloy it also counts how the atoms share the space.", "Our own script averages the atoms' charges, and gives any maximum of the density on a bond between two like atoms of a non-metal or metalloid to those atoms.", "Electrons between the atoms, as in an electride, count as an atom's unless the density has a maximum there."], "structure": {"cell": {"a": 8.137}, "sites": [["Zr", "8c", 0.25, 0.25, 0.25], ["Ru", "2a", 0, 0, 0], ["Ru", "12d", 0.25, 0, 0.5], ["Ge", "12e", 0.3094, 0, 0]], "relaxed_in": "r²SCAN", "starting_structure": "a calculated one from the Alexandria database"}, "values": {"mean_charges_e": {"Zr": 1.74, "Ru": -0.66, "Ge": -0.39}, "mean_basin_volumes_Å3": {"Zr": 13.0, "Ru": 17.2, "Ge": 16.1}}, "ground_state": {"method": "r²SCAN", "program": "our DFT code", "energy_above_hull_meV_per_atom": 0, "magnetic_order": "none"}, "run_times": {"this_property": ["Our DFT code, r²SCAN single point with Bader charges (17 atoms, 7×7×7 k-mesh): 45 s on 4 vCPUs (Intel Xeon)."]}}